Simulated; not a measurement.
{"fragment": "Al(N(CH3)2)F", "formula": "AlC2H6NF", "face": "RhAl(110)", "about": "Part of a network of reactions for the thermal atomic layer deposition of RhAl on itself. The slab was cut from the crystal at rev-vdW-DF2's lattice (a = 2.990 Å), and is 6.4 Å thick, with its lowest 50% of atoms held and Al and Rh outermost. In rev-vdW-DF2 it had the lowest surface energy of 8 endings of 5 low-index faces that aren't polar, each in its smallest cell, at chemical potentials midway between those of the film's equilibria with its two neighbouring solids. In rev-vdW-DF2's tests of this slab with Cl, CO and an adatom, a finer k-mesh than the energies' moved an energy of adsorption by up to 0.04 eV (2.3%), a wider cell (where the site was the same) by 0.009 eV (0.5%), and more held layers by 0.06 eV (3.7%), where the percentages are of those energies' mean size.", "method": "Plane-wave PAW DFT. rev-vdW-DF2 made the structures and vibrations, from starts that learned potentials proposed, and r²SCAN+rVV10, optB88-vdW and RPBE are single points on those structures. optB88-vdW is close kin to rev-vdW-DF2, so their agreement shows little, and RPBE has no dispersion, so it binds large fragments too weakly. A star marks what is adsorbed. Each fragment is alone in its cell on a clean face, where a film that grows is crowded and rough. Energies are electronic, with no zero-point energy unless they say so. The slab is Al32Rh32, with its lowest 32 atoms held, in a cell of 1.01 nm² by 25 Å, with a dipole correction. Its k-mesh is 2×2 shifted for structures and 3×3 for energies, which are extrapolated from a Gaussian smearing of 0.2 eV. Each energy had a search for lower electronic states. rev-vdW-DF2's also tested for a magnet, and the other methods have spin only where it found one. Free molecules and solids were relaxed in rev-vdW-DF2 too, in cells and meshes of their own, and each method has one cutoff for them and the slab. Atoms count as bonded within 1.22 times the sum of their covalent radii plus 0.1 Å, and hollows of different stacking aren't told apart. Wavenumbers are with the slab held still, so by the reduced mass the stretch of a bond to one of its atoms is too low, by up to about half where that atom is much the lighter.", "search": "The learned potential PET-MAD relaxed 112 starts, which were made by docking it at random sites. It then tried 96 changes to the lowest. Another learned potential relaxed 144 more starts. DFT relaxed 4 of the proposed structures.", "known_errors": ["Against 9 binding energies of H, O and small molecules on Ru, Rh and Ir, derived from measurements, the mean absolute error was 0.33 eV (29% of the mean size) in rev-vdW-DF2, 0.49 (43%) in r²SCAN+rVV10, 0.33 (29%) in optB88-vdW and 0.29 (25%) in RPBE. In rev-vdW-DF2, all of them were too strong. RPBE's error is mostly that of NH₃ and two alkanes, which it binds too weakly or not at all. In rev-vdW-DF2, 7 differences between them of over 0.2 eV (0.61 on average) were 25% off, and 100% had the right sign. So rev-vdW-DF2 missed our pass mark (0.2 eV and 25%, with differences under 50% off and 85% right in sign). Trends between faces are barely tested. No measured case had a halogen, a precursor or a large ligand, or was on Mo or a compound.", "In all 26 whole reactions that were checked against tabulated enthalpies (of metal halides, carbonyls and RuO₄), all four methods put the way from the gaseous precursor to the film too far uphill, by a mean 1.6 to 1.9 eV a molecule (47% to 57% of the mean size). Their spread doesn't show this error, and how it's shared among the steps is unknown.", "A random 75 early fragments were searched again, about three times as hard and from another seed. In rev-vdW-DF2 that found a state over 0.1 eV lower (3% of a mean formation energy) in 6 of them, by at most 0.8 eV. The larger ones among them had had about 50 to 65 starts on PET-MAD, where later ones have 112."], "formation_energy_eV": {"reaction": "Al(solid) + 2 CH4(g) + NH3(g) + HF(g) → Al(N(CH3)2)F* + 3 H2(g)", "rev-vdW-DF2": -1.92, "r²SCAN+rVV10": -1.86, "optB88-vdW": -2.21, "RPBE": -0.54, "range": "1.67 eV, 102% of their mean size (0.35 eV without RPBE)", "signs": "agree"}, "in_rev-vdW-DF2": {"bonded": "Al to 2 Al and 2 Rh; N to 1 Al", "bonds_to_the_slab_Å": {"Al1–Rh(s)": [2.54, 2.54], "Al1–Al(s)": [2.71, 2.95], "N6–Al(s)": [2.05]}, "own_bonds_Å": {"Al1–N6": 1.94, "C2–N6": 1.48, "N6–C7": 1.48, "Al1–F11": 1.68}, "bader_charge_e": 0.35, "bader_charges_e": {"Al1": 2.1, "C2": 0.29, "N6": -1.5, "C7": 0.29, "F11": -0.89}, "work_function_eV": {"clean": 5.05, "with_it": 4.91}, "d_band_centre_of_the_bonded_atoms_when_clean_eV": -1.61, "largest_move_of_a_slab_atom_Å": 0.37, "poses_and_their_eV_above_it_on_the_structures_mesh": [["Al to 2 Al and 2 Rh; N to 1 Al", 0.0], ["Al to 2 Al and 2 Rh; F to 1 Al", 0.34], ["Al to 2 Al and 2 Rh; N to 1 Rh", 0.44]], "structure_Å": "Al1 0.00 0.00 1.93; C2 1.25 -2.34 3.10; H3 2.10 -3.04 3.05; H4 0.37 -2.84 2.66; H5 1.02 -2.13 4.16; N6 1.54 -1.08 2.38; C7 2.63 -0.38 3.09; H8 2.36 -0.24 4.15; H9 2.80 0.61 2.65; H10 3.57 -0.95 3.04; F11 -0.77 0.54 3.32; Al(s) -1.79 1.27 -0.05; Al(s) 1.80 -1.27 0.35; Rh(s) 0.81 1.22 -0.14; Rh(s) -0.88 -1.17 -0.14"}, "run_times": ["a search for a fragment's poses with the learned potential PET-MAD (75 atoms): 428 s on 16 vCPUs (Intel Xeon).", "relaxations with a learned potential, and not DFT (75 atoms): 23 s on one shared H100.", "rev-vdW-DF2 relaxation of a slab, 5 runs (64 to 75 atoms): 21 to 173 s each on 16 vCPUs (AMD EPYC, Intel Xeon).", "rev-vdW-DF2 single point on a slab, with a search for lower electronic states, 3 runs (64 to 75 atoms): 12 to 252 s each on 16 vCPUs (AMD EPYC, Intel Xeon).", "r²SCAN+rVV10 single point on a slab, with a search for lower electronic states, 2 runs (64 to 75 atoms): 72 to 108 s each on 16 vCPUs (AMD EPYC).", "optB88-vdW single point on a slab, with a search for lower electronic states, 2 runs (64 to 75 atoms): 21 to 61 s each on 16 vCPUs (AMD EPYC, Intel Xeon).", "RPBE single point on a slab, with a search for lower electronic states, 2 runs (64 to 75 atoms): 18 to 29 s each on 16 vCPUs (AMD EPYC).", "rev-vdW-DF2 force constants of an adsorbate by finite differences in the DFT code, 2 runs (75 atoms): 288 to 577 s each on 16 vCPUs (AMD EPYC, Intel Xeon)."]}